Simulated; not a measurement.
{"formula": "Y5Pd6In11", "space_group": "Cmmm", "property": "electric field gradients and quadrupole couplings", "method": {"name": "r²SCAN", "program": "our DFT code", "known_error": "In our tests on 74 crystals, 83 quadrupole couplings of various elements lay typically 10% from the measured ones, and within 25% four times in five, though small ones can be far off."}, "notes": ["The gradients are for atoms at rest. Vzz is the tensor's principal value of largest size. A coupling is the size of eQVzz/h, for the isotope's tabulated quadrupole moment Q (Stone, IAEA, INDC(NDS)-0833, 2021). A site's number counts its element's sites in the structure's order.", "Spin–orbit coupling is left out, which can move the gradients at and beside In. In our tests it moved some heavy elements' by next to nothing, and Bi's in Bi₂Se₃ by over half."], "caution": "Some of these results are doubtful; see the notes after them.", "structure": {"cell": {"a": 14.661, "b": 14.931, "c": 4.426}, "sites": [["Y", "2a", 0, 0, 0], ["Y", "8q", 0.1756, 0.3664, 0.5], ["Pd", "4g", 0.3966, 0, 0], ["Pd", "8q", 0.1314, 0.091, 0.5], ["In", "2c", 0.5, 0, 0.5], ["In", "4g", 0.2157, 0, 0], ["In", "4i", 0, 0.343, 0], ["In", "4j", 0, 0.2119, 0.5], ["In", "8p", 0.1589, 0.1999, 0]], "relaxed_in": "r²SCAN", "starting_structure": "a guess, made by putting other elements into a known structure and scaling its cell"}, "values": {"sites": {"Y1": {"Vzz_1e21_V_per_m2": 8.57, "asymmetry": 0.6}, "Y2": {"Vzz_1e21_V_per_m2": -2.66, "asymmetry": 0.9}, "Pd1": {"Vzz_1e21_V_per_m2": 4.42, "asymmetry": 0.24, "isotope": "105Pd", "quadrupole_coupling_size_MHz": 70.6, "highest_NQR_line_MHz": 20.9}, "Pd2": {"Vzz_1e21_V_per_m2": 8.61, "asymmetry": 0.11, "isotope": "105Pd", "quadrupole_coupling_size_MHz": 137, "highest_NQR_line_MHz": 41.1}, "In1": {"Vzz_1e21_V_per_m2": 23.0, "asymmetry": 0.13, "Vzz_axis": "along b", "isotope": "115In", "quadrupole_coupling_size_MHz": 429, "highest_NQR_line_MHz": 71.4}, "In2": {"Vzz_1e21_V_per_m2": 10.8, "asymmetry": 0.5, "Vzz_axis": "along b", "isotope": "115In", "quadrupole_coupling_size_MHz": 202, "highest_NQR_line_MHz": 33.0}, "In3": {"Vzz_1e21_V_per_m2": 2.15, "asymmetry": 0.53, "Vzz_axis": "along c", "isotope": "115In", "quadrupole_coupling_size_MHz": 40.2, "highest_NQR_line_MHz": 6.54}, "In4": {"Vzz_1e21_V_per_m2": -11.4, "asymmetry": 0.8, "Vzz_axis": "along b", "isotope": "115In", "quadrupole_coupling_size_MHz": 212, "highest_NQR_line_MHz": 33.4}, "In5": {"Vzz_1e21_V_per_m2": 9.94, "asymmetry": 0.74, "Vzz_axis": "at 87° to its shortest bond (to Pd)", "isotope": "115In", "quadrupole_coupling_size_MHz": 185, "highest_NQR_line_MHz": 29.5}}}, "ground_state": {"method": "r²SCAN", "program": "our DFT code", "energy_above_hull_meV_per_atom": 37, "magnetic_order": "none"}, "notes_on_the_results": {"notes": ["By Löwdin's projections, In1's p orbital along the axis of Vzz holds 0.60 electrons, and the two across it 0.87 each on average; In2's p orbital along the axis of Vzz holds 0.70 electrons, and the two across it 0.86 each on average; In4's p orbital along the axis of Vzz holds 0.87 electrons, and the two across it 0.65 each on average. These counts move charge from anions to cations, so they compare only between sites with like neighbours, and to about 0.03 electron. In our tests such counts followed large changes of a gradient, but not always those of about 10%.", "The gradient at Pd1 and Pd2 is what is left of large parts that cancel. In our repeats of gradients over 0.3 × 10²¹ V/m² that passed our other checks, our DFT code's and VASP's sizes differed by over a quarter at 3 of 36 sites of Pd and 12 of 55 of Pt.", "At Y1, Y2, Pd1 and Pd2, a coarser mesh of k-points may change the gradient by up to a quarter, or by 0.04 × 10²¹ V/m² where it is small.", "Where the asymmetry is near 1, Vzz's sign and axis say little."]}, "run_times": {"this_property": ["Our DFT code, r²SCAN single point with electric field gradients, 2 runs (22 atoms): 25 s (192 k-points) and 60 s (360 k-points) on 16 vCPUs (Intel Xeon).", "Our DFT code, r²SCAN single point (22 atoms, 192 k-points): 42 s on 16 vCPUs (Intel Xeon).", "Together these used 34 vCPU-minutes."]}}